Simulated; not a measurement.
{"material": "amorphous SiO₂/largely crystalline HfO₂ with an oxide layer of 50% Ga and 50% Ta", "family": "dipole layers between amorphous silica and largely crystalline hafnia", "design": {"dopant": "Ta", "codopant": "Ga", "share": 50}, "added_cations_1e14_per_cm2": {"Ga": 3.63, "Ta": 3.63}, "method": "Learned potentials made this structure. NEP89 quenched the two films, and PET-MAD relaxed them, and then, with every mass set to 25 u, melted the middle of the stack at 5000 K, held it at 3200 K for 4.5 ps, cooled it to 1400 K in 9 ps and then to 100 K, and relaxed it. r²SCAN at 500 eV (PAW, Γ point, dipole correction) then relaxed it for up to 12 steps, towards 0.12 eV/Å. Atoms tagged 0 stayed where the potentials put them, and those tagged 2 moved as one body. The undoped stacks' and crystalline oxides' values were calculated beforehand in the DFT code, with the same PAW files. A threshold shift is the vacuum step of a blank, which is the same stack with a layer of HfO₂, less this stack's.", "check_against_measurements": "This method missed its check: for six elements, differences between mean shifts were 0.32 V off, where 0.25 was allowed and predicting no change gives 0.44. That supports a large change's direction, and not its size. The other quantities are unchecked. No measured shift was compared for Ga.", "limits": "There is no silicon channel, gate metal or fixed charge, and the layer was put at the interface by hand. The potentials have no explicit long-range electrostatics. PET-MAD's energies favour large dipoles more than r²SCAN's do, so it probably exaggerates differences between layers. The slab's free faces can set its gap. The melt's height is fixed by an assumed volume for each oxide, which the added thickness mostly repeats.", "note": "This is one small glass. Its step scatters from glass to glass by 0.6 to 1.2 V, depending on the layer, so only the mean of many is a prediction. A state's shares are as the DFT code divides it among the atoms, and another division would give other shares.", "zero_of_the_shifts": "The blank only adds HfO₂ to HfO₂, which should shift nothing, yet its vacuum step lies 0.26 ± 0.05 V from that of the stack with no layer, for an unknown cause. So the zero of these shifts is unsure by about that much, and those from the blank were mostly more negative than the measured ones.", "threshold_shift_of_all_cells_V": {"mean": 0.022, "standard_error": 0.058, "cells": 127, "mean_from_the_stack_with_no_layer": 0.29}, "r2SCAN": {"vacuum_step_hafnia_less_silica_eV": -1.649, "slab_gap_eV": 4.025, "highest_filled_state_shares": {"O": 0.95, "Si": 0.0, "Hf": 0.04, "Ta": 0.0, "Ga": 0.01}, "lowest_empty_state_shares": {"O": 0.38, "Si": 0.0, "Hf": 0.25, "Ta": 0.32, "Ga": 0.05}, "threshold_shift_V": 0.733, "largest_force_left_eV_per_angstrom": 0.082, "dopants": {"Ga": {"effective_coordination_number": 4.22, "oxygen_bond_angstrom": 1.877, "share_of_its_oxygens_on_Si": 0.12, "share_of_its_oxygens_on_Hf": 0.76}, "Ta": {"effective_coordination_number": 5.62, "oxygen_bond_angstrom": 1.974, "share_of_its_oxygens_on_Si": 0.11, "share_of_its_oxygens_on_Hf": 0.61}}, "Si_O_Si_bridges": 44, "oxygens_on_one_Si": 8, "O_O_bonds": 0}, "structure_from_the_learned_potentials": {"cell_angstrom": [10.5, 10.5, 30.0], "elements": "O O O O O O O O O O Si O O Si O Si O Si Si Si O O Si O Si Si O O O O O O O O O Si Si Si Si O O O O Si Si Si Si O O O O O O Si O Si Si Si O Si Si O O O Si O O O O O O O O O Hf O O Hf O O O O Hf Hf O Hf Hf O O O O O O O Hf Hf Hf O O O Hf O O O O Hf O O O O O Hf Hf O O O O Hf O O O Hf Hf O O Hf Hf O O O Hf O Hf O O Hf Hf O Hf O Hf O O O O O O O Ta O O O Ta O O Ta O O O Ga Ga O O Ga Ga Ta O O", "tags": "111111010110011001101100110001111110100000001100101011010100010101000000212212122222111121121111122112211112221212222211212122112222211111212211111111111111111111111111", "positions_angstrom": [[2.919, 2.966, 14.386], [3.976, 6.17, 13.954], [9.333, 10.07, 11.135], [1.286, 0.52, 10.453], [6.433, 1.731, 13.608], [7.648, 8.875, 16.156], [4.453, 9.65, 7.164], [8.718, 0.629, 13.552], [8.537, 1.467, 6.715], [8.314, 7.046, 10.956], [4.798, 5.69, 12.632], [7.376, 3.233, 5.402], [0.946, 4.693, 7.404], [3.515, 2.858, 12.888], [5.918, 0.323, 11.14], [6.876, 3.673, 9.326], [5.668, 2.308, 6.927], [5.548, 0.655, 12.714], [1.348, 2.147, 10.708], [7.638, 4.477, 6.443], [7.499, 4.694, 10.368], [6.995, 2.116, 9.735], [7.037, 1.801, 6.187], [3.736, 7.984, 9.223], [9.783, 3.622, 12.228], [10.388, 10.296, 9.946], [4.227, 7.091, 6.816], [0.634, 2.072, 6.995], [2.06, 8.692, 7.297], [10.373, 9.147, 13.316], [4.606, 4.062, 12.618], [4.27, 6.18, 11.141], [7.777, 8.732, 12.77], [10.399, 2.436, 11.356], [0.054, 8.812, 15.913], [10.15, 5.696, 7.428], [0.841, 9.323, 14.604], [1.544, 3.213, 7.733], [5.978, 0.838, 9.574], [6.539, 0.26, 5.81], [0.088, 8.867, 9.13], [5.784, 6.479, 8.793], [7.687, 3.846, 7.941], [4.573, 2.698, 8.053], [7.077, 7.566, 11.879], [4.908, 7.167, 10.012], [0.469, 8.68, 7.548], [9.09, 5.178, 6.302], [5.941, 8.112, 10.841], [5.279, 3.87, 8.968], [5.528, 9.88, 13.706], [10.352, 9.984, 6.772], [2.394, 2.849, 11.71], [9.038, 9.778, 12.698], [9.738, 0.863, 8.902], [7.999, 2.088, 13.821], [5.798, 6.813, 7.185], [8.819, 5.65, 10.367], [4.536, 1.378, 9.009], [9.944, 0.983, 7.302], [3.575, 8.362, 7.634], [6.323, 6.363, 12.73], [6.461, 5.6, 6.356], [2.968, 2.608, 20.581], [6.073, 9.755, 7.027], [4.121, 1.377, 12.672], [9.519, 5.755, 8.921], [6.605, 8.215, 6.875], [3.15, 3.108, 7.392], [6.627, 10.364, 8.443], [1.504, 2.949, 9.321], [10.481, 7.232, 7.03], [4.646, 1.258, 22.78], [6.098, 0.776, 16.874], [1.144, 7.979, 24.17], [1.142, 9.233, 22.587], [9.9, 10.287, 20.886], [6.393, 5.395, 23.07], [1.101, 5.416, 19.162], [1.146, 6.508, 22.782], [6.392, 4.02, 24.54], [8.14, 9.235, 22.587], [9.894, 5.396, 23.07], [4.646, 2.728, 24.172], [6.41, 7.796, 20.682], [1.036, 9.166, 20.394], [5.98, 9.688, 15.627], [9.786, 5.022, 20.92], [8.143, 6.511, 22.78], [1.337, 2.352, 18.759], [4.36, 8.723, 16.174], [1.147, 3.982, 22.59], [7.831, 9.764, 18.863], [4.84, 2.238, 18.821], [2.701, 6.752, 15.34], [3.015, 6.271, 19.239], [9.253, 9.161, 17.302], [2.896, 1.58, 24.598], [2.893, 4.021, 24.548], [8.451, 2.803, 15.206], [8.111, 3.587, 20.445], [9.889, 1.582, 24.597], [2.896, 6.832, 24.598], [8.086, 2.089, 18.747], [6.632, 6.261, 17.283], [8.351, 8.767, 20.557], [10.375, 8.252, 18.773], [6.393, 9.272, 24.545], [8.144, 1.263, 22.772], [4.644, 6.51, 22.778], [2.02, 8.225, 14.387], [9.891, 0.145, 23.071], [4.736, 3.638, 20.497], [6.392, 6.829, 24.597], [9.894, 6.831, 24.596], [4.65, 9.234, 22.585], [4.641, 3.983, 22.589], [2.893, 0.146, 23.07], [2.739, 7.853, 20.431], [6.446, 2.475, 20.711], [1.143, 1.258, 22.787], [4.668, 8.953, 20.532], [4.645, 7.979, 24.17], [2.858, 10.428, 20.893], [2.894, 9.272, 24.539], [8.144, 2.729, 24.166], [3.005, 1.137, 19.082], [4.75, 7.55, 18.934], [8.144, 3.987, 22.584], [6.398, 1.578, 24.595], [8.143, 7.98, 24.171], [9.892, 4.023, 24.541], [6.396, 0.143, 23.069], [9.944, 2.715, 20.1], [8.256, 6.936, 19.351], [1.196, 3.784, 20.462], [6.529, 0.864, 19.153], [10.1, 7.741, 21.111], [1.144, 2.731, 24.174], [7.391, 4.567, 18.812], [2.895, 5.393, 23.075], [9.889, 9.273, 24.542], [6.298, 10.342, 20.919], [0.589, 2.695, 16.272], [8.304, 3.139, 12.615], [1.145, 5.474, 15.561], [9.853, 0.55, 17.448], [4.671, 5.054, 19.023], [10.221, 4.258, 15.434], [9.86, 5.007, 11.417], [5.924, 3.691, 16.347], [1.446, 0.293, 14.739], [9.999, 2.252, 18.083], [2.062, 9.873, 18.508], [4.627, 10.15, 18.877], [7.464, 4.647, 16.813], [2.939, 5.079, 20.953], [9.362, 3.982, 17.38], [2.672, 7.116, 17.386], [4.974, 2.252, 16.875], [3.46, 8.858, 17.73], [0.065, 3.861, 13.635], [8.648, 5.412, 15.501], [2.056, 1.791, 15.481], [10.083, 6.492, 19.725], [6.379, 6.336, 19.282], [6.382, 5.14, 20.931], [3.276, 1.564, 16.884]]}, "structure_after_r2SCAN": {"cell_angstrom": [10.5, 10.5, 30.0], "elements": "O O O O O O O O O O Si O O Si O Si O Si Si Si O O Si O Si Si O O O O O O O O O Si Si Si Si O O O O Si Si Si Si O O O O O O Si O Si Si Si O Si Si O O O Si O O O O O O O O O Hf O O Hf O O O O Hf Hf O Hf Hf O O O O O O O Hf Hf Hf O O O Hf O O O O Hf O O O O O Hf Hf O O O O Hf O O O Hf Hf O O Hf Hf O O O Hf O Hf O O Hf Hf O Hf O Hf O O O O O O O Ta O O O Ta O O Ta O O O Ga Ga O O Ga Ga Ta O O", "tags": "111111010110011001101100110001111110100000001100101011010100010101000000212212122222111121121111122112211112221212222211212122112222211111212211111111111111111111111111", "positions_angstrom": [[3.05, 2.833, 14.295], [4.066, 5.961, 13.818], [9.226, 10.048, 11.065], [1.241, 0.488, 10.476], [6.368, 1.595, 13.499], [7.845, 8.498, 15.752], [4.453, 9.65, 7.164], [8.693, 0.512, 13.506], [8.537, 1.467, 6.715], [8.319, 7.06, 10.894], [4.859, 5.525, 12.48], [7.376, 3.233, 5.402], [0.946, 4.693, 7.404], [3.54, 2.755, 12.761], [5.95, 0.223, 11.08], [6.876, 3.673, 9.326], [5.668, 2.308, 6.927], [5.487, 0.533, 12.609], [1.29, 2.121, 10.678], [7.638, 4.477, 6.443], [7.499, 4.688, 10.372], [6.984, 2.12, 9.76], [7.037, 1.801, 6.187], [3.736, 7.984, 9.223], [9.734, 3.56, 12.194], [10.349, 10.279, 9.937], [4.227, 7.091, 6.816], [0.634, 2.072, 6.995], [2.06, 8.692, 7.297], [10.313, 8.968, 13.127], [4.672, 3.901, 12.426], [4.268, 6.081, 11.053], [7.708, 8.654, 12.757], [10.305, 2.424, 11.235], [0.425, 8.492, 15.621], [10.15, 5.696, 7.428], [0.981, 9.128, 14.233], [1.544, 3.213, 7.733], [5.978, 0.838, 9.574], [6.539, 0.26, 5.81], [0.088, 8.867, 9.13], [5.784, 6.479, 8.793], [7.687, 3.846, 7.941], [4.573, 2.698, 8.053], [7.06, 7.496, 11.815], [4.886, 7.138, 9.987], [0.469, 8.68, 7.548], [9.09, 5.178, 6.302], [5.894, 8.071, 10.848], [5.279, 3.87, 8.968], [5.438, 9.738, 13.566], [10.352, 9.984, 6.772], [2.314, 2.81, 11.707], [8.982, 9.68, 12.613], [9.738, 0.863, 8.902], [7.925, 1.938, 13.75], [5.798, 6.813, 7.185], [8.821, 5.64, 10.36], [4.536, 1.378, 9.009], [9.944, 0.983, 7.302], [3.575, 8.362, 7.634], [6.363, 6.23, 12.614], [6.461, 5.6, 6.356], [3.103, 2.123, 20.24], [6.073, 9.755, 7.027], [4.07, 1.254, 12.487], [9.519, 5.755, 8.921], [6.605, 8.215, 6.875], [3.15, 3.108, 7.392], [6.627, 10.364, 8.443], [1.504, 2.949, 9.321], [10.481, 7.232, 7.03], [4.773, 0.716, 22.39], [6.187, 0.3, 16.531], [1.271, 7.437, 23.779], [1.268, 8.691, 22.196], [10.023, 9.776, 20.51], [6.52, 4.852, 22.679], [1.228, 4.929, 18.76], [1.273, 5.965, 22.391], [6.519, 3.478, 24.149], [8.267, 8.693, 22.196], [10.02, 4.854, 22.679], [4.773, 2.185, 23.781], [6.553, 7.3, 20.294], [1.158, 8.669, 20.016], [6.087, 9.208, 15.338], [9.92, 4.516, 20.532], [8.27, 5.968, 22.389], [1.468, 1.901, 18.418], [4.374, 8.259, 15.818], [1.274, 3.44, 22.199], [7.995, 9.302, 18.471], [4.963, 1.741, 18.468], [2.817, 6.78, 15.039], [3.13, 5.801, 18.855], [9.448, 8.764, 16.9], [3.022, 1.038, 24.207], [3.02, 3.479, 24.157], [8.3, 2.565, 15.198], [8.226, 3.106, 20.054], [10.016, 1.039, 24.206], [3.023, 6.289, 24.207], [8.212, 1.638, 18.336], [6.73, 5.806, 16.922], [8.49, 8.237, 20.146], [10.452, 7.781, 18.38], [6.52, 8.729, 24.154], [8.271, 0.721, 22.38], [4.771, 5.968, 22.388], [2.174, 8.107, 13.819], [10.018, -0.397, 22.68], [4.88, 3.148, 20.108], [6.519, 6.287, 24.206], [10.021, 6.289, 24.205], [4.777, 8.692, 22.194], [4.768, 3.44, 22.198], [3.02, -0.397, 22.679], [2.874, 7.377, 20.049], [6.593, 1.963, 20.33], [1.27, 0.716, 22.396], [4.819, 8.442, 20.155], [4.772, 7.437, 23.779], [2.993, 9.935, 20.529], [3.021, 8.73, 24.148], [8.271, 2.187, 23.775], [3.111, 0.683, 18.753], [4.884, 7.048, 18.568], [8.271, 3.445, 22.193], [6.525, 1.036, 24.204], [8.27, 7.438, 23.78], [10.019, 3.481, 24.15], [6.523, -0.4, 22.678], [10.06, 2.213, 19.734], [8.38, 6.388, 18.99], [1.332, 3.296, 20.084], [6.678, 0.39, 18.773], [10.245, 7.216, 20.7], [1.271, 2.189, 23.783], [7.388, 4.015, 18.419], [3.022, 4.851, 22.684], [10.016, 8.73, 24.151], [6.409, 9.842, 20.515], [0.706, 2.444, 16.004], [8.27, 3.07, 12.639], [1.309, 5.408, 15.35], [10.002, 0.164, 17.03], [4.764, 4.57, 18.65], [10.46, 4.17, 15.332], [9.807, 4.993, 11.461], [5.911, 3.308, 16.073], [1.475, 0.141, 14.334], [10.125, 1.853, 17.712], [2.103, 9.47, 18.18], [4.715, 9.643, 18.485], [7.569, 4.123, 16.464], [3.048, 4.588, 20.566], [9.515, 3.686, 17.183], [2.701, 6.811, 17.132], [5.058, 1.806, 16.515], [3.529, 8.479, 17.439], [0.122, 3.665, 13.545], [8.824, 5.14, 15.312], [2.151, 1.534, 15.208], [10.204, 5.974, 19.302], [6.483, 5.837, 18.86], [6.513, 4.622, 20.552], [3.372, 1.091, 16.547]]}, "run_times": ["melt and quench of 2 cells with the learned potential PET-MAD, 64 runs (168 atoms): 1,980 to 5,431 s each on 4 vCPUs (AMD EPYC, Intel Xeon).", "r²SCAN relaxation, 128 runs (168 atoms): 87 to 1,129 s each on 16 vCPUs (AMD EPYC, Intel Xeon).", "HSE06 single point, 4 runs (168 atoms): 411 to 964 s each on 16 vCPUs (AMD EPYC, Intel Xeon)."]}